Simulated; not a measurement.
{"formula": "Ni3PdSi4", "space_group": "P2_1/m", "property": "dilute substitutional solute", "of": {"solute": "As"}, "method": {"name": "r²SCAN supercell, relaxed in a fixed cell and corrected for its strain", "program": "dft", "known_error": "In pure non-magnetic metals, plain r²SCAN missed 22 measured heats of solution by 0.13 eV on average and up to 0.5, 32 changes of volume by 0.6 Å³ and up to 3.8, with transition metals' the worst, and 18 bindings with a vacancy by 0.07 eV and up to 0.2, and all three heats at saturation were 0.3 to 0.7 eV too high; no compound was checked."}, "notes": ["One atom of As took the place of one of Si or Ni or Pd in a supercell of 96 atoms that repeats every 10.5 Å, and the atoms were relaxed in the fixed cell. Each of eight unlike sites was calculated.", "No site between the atoms was calculated. Each relaxation kept its starting symmetry, so a lower form with less would have been missed. Zero-point motion and the entropy of vibrations are left out.", "An element's sites are numbered in the order in which the structure lists them."], "structure": {"cell": {"a": 5.247, "b": 3.362, "c": 11.474, "beta": 90.28}, "sites": [["Ni", "2e", 0.0026, 0.25, 0.3509], ["Ni", "2e", 0.5063, 0.25, 0.4103], ["Ni", "2e", 0.5079, 0.25, 0.9006], ["Pd", "2e", 0.0063, 0.25, 0.8412], ["Si", "2e", 0.1786, 0.25, 0.5395], ["Si", "2e", 0.2023, 0.25, 0.0392], ["Si", "2e", 0.6615, 0.25, 0.2203], ["Si", "2e", 0.6766, 0.25, 0.6979]], "relaxed_in": "r²SCAN", "starting_structure": "an ordered model of a disordered alloy, made by putting other elements into a structure from the Materials Project or the Crystallography Open Database and relaxing it with the learned potential PET-OMat"}, "values": {"replaces": "Si", "site": ["Si", "2e", 0.2023, 0.25, 0.0392], "heat_of_solution_from_its_element_eV": 0.56, "chemical_potential_of_the_replaced_atom_for_that_heat_from_its_element_eV": -0.1, "heat_of_solution_at_saturation_eV": 0.7, "change_of_volume_Å3_per_solute_atom": 3.8}, "ground_state": {"method": "r²SCAN", "program": "dft", "energy_above_hull_meV_per_atom": 32, "magnetic_order": "none"}, "notes_on_the_results": {"notes": ["Its heat of solution on Si2 is 0.56 eV, counted from black As (space group Cmce, not its usual form). That is for the growth of the host that favours the solute most, with a chemical potential, counted from the element at 0 K, of −0.10 eV for Si, in equilibrium with solid NiSi from the Materials Project and solid NiPdSi (structure by analogy). It would be 0.56 eV on Si3, 0.59 eV on Si1, 0.65 eV on Si4, 2.32 eV on Ni3, 2.64 eV on Pd, 2.71 eV on Ni1 and 3.00 eV on Ni2, in the growth that favours each. At saturation the heat on Si2 is 0.70 eV, with chemical potentials, counted from the elements at 0 K, of −0.14 eV for As and −0.10 eV for Si, in equilibrium with solid NiSi from the Materials Project, solid NiPdSi (structure by analogy) and solid SiAs (structure by analogy). That heat depends on how stable solid NiPdSi and solid SiAs really are, for which only a predicted structure was used. The higher that is, the less dissolves. The host lies 32 meV per atom above its competing phases, which set the chemical potentials. Its own atoms' are on average that much higher, and one element's may be several times that, which would shift the heats.", "Relaxing moves the nearest atoms: 3 Ni by 0.09 Å outwards on average; 3 Pd by 0.04 Å outwards on average. By the cell's stress and the host's bulk modulus, each atom of As would swell the crystal by 3.8 Å³, or 30% of a mean atom's volume. No moment was put on the solute."]}, "run_times": {"this_property": ["Choice of a supercell: 3 s on 16 vCPUs (AMD EPYC).", "r²SCAN single point, 19 runs: from 19 s (16 atoms, 720 k-points) to 12 min (96 atoms, 120 k-points) on 16 vCPUs (AMD EPYC), summing to 91 min.", "r²SCAN relaxation in a fixed cell, 16 runs (96 atoms, 3×3×3 k-mesh): from 2.2 min (4 steps) to 4.8 min (7 steps) on 16 vCPUs (AMD EPYC), summing to 52 min.", "Together these used 38 vCPU-hours.", "Its runs, timed or not, include those on the perfect crystal, but not any shared ones behind its elements' energies and its competing phases."]}}